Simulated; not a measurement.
{"formula": "TiSn(PO4)2", "space_group": "P2_1/m", "property": "electric field gradients and quadrupole couplings", "method": {"name": "r²SCAN+rVV10", "program": "dft", "known_error": "In our tests on 74 crystals, 83 quadrupole couplings of various elements lay typically 10% from the measured ones, and within 25% four times in five, though small ones can be far off."}, "notes": ["The gradients are for atoms at rest. Vzz is the tensor's principal value of largest size. A coupling is the size of eQVzz/h, for the isotope's tabulated quadrupole moment Q (Stone, IAEA, INDC(NDS)-0833, 2021). A site's number counts its element's sites in the structure's order.", "Spin–orbit coupling is left out, which can move the gradients at and beside Sn. In our tests it moved some heavy elements' by next to nothing, and Bi's in Bi₂Se₃ by over half.", "The remaining notes are on the crystal's structure and ground state.", "The gap in r²SCAN+rVV10 is typically 20 to 30% too narrow, by our tests."], "caution": "The crystal's structure or ground state is in some doubt; see the notes after the results.", "structure": {"cell": {"a": 4.938, "b": 6.234, "c": 10.35, "beta": 99.55}, "sites": [["Ti", "2e", 0.1577, 0.25, 0.2037], ["Sn", "2e", 0.2803, 0.25, 0.6764], ["P", "2e", 0.7972, 0.25, 0.38], ["P", "2e", 0.8794, 0.25, 0.8985], ["O", "2e", 0.1673, 0.25, 0.8654], ["O", "2e", 0.4865, 0.25, 0.331], ["O", "2e", 0.8607, 0.25, 0.5253], ["O", "2e", 0.901, 0.25, 0.05], ["O", "4f", 0.0642, 0.5674, 0.6899], ["O", "4f", 0.281, 0.5451, 0.1549]], "relaxed_in": "r²SCAN+rVV10", "starting_structure": "a calculated one from the Materials Project"}, "values": {"sites": {"Ti": {"Vzz_1e21_V_per_m2": 7.44, "asymmetry": 0.61, "Vzz_axis": "at 85° to its shortest bond (to O)", "isotope": "49Ti", "quadrupole_coupling_size_MHz": 44.5, "highest_NQR_line_MHz": 9.16}, "Sn": {"Vzz_1e21_V_per_m2": -22.3, "asymmetry": 0.21}, "P1": {"Vzz_1e21_V_per_m2": -4.22, "asymmetry": 0.4}, "P2": {"Vzz_1e21_V_per_m2": 1.64, "asymmetry": 0.4}, "O1": {"Vzz_1e21_V_per_m2": 9.47, "asymmetry": 0.65, "isotope": "17O", "quadrupole_coupling_size_MHz": 5.86, "highest_NQR_line_MHz": 1.64}, "O2": {"Vzz_1e21_V_per_m2": 8.91, "asymmetry": 0.02, "isotope": "17O", "quadrupole_coupling_size_MHz": 5.52, "highest_NQR_line_MHz": 1.65}, "O3": {"Vzz_1e21_V_per_m2": 8.05, "asymmetry": 0.01, "isotope": "17O", "quadrupole_coupling_size_MHz": 4.98, "highest_NQR_line_MHz": 1.49}, "O4": {"Vzz_1e21_V_per_m2": 8.67, "asymmetry": 0.32, "isotope": "17O", "quadrupole_coupling_size_MHz": 5.37, "highest_NQR_line_MHz": 1.58}, "O5": {"Vzz_1e21_V_per_m2": -7.52, "asymmetry": 0.66, "isotope": "17O", "quadrupole_coupling_size_MHz": 4.65, "highest_NQR_line_MHz": 1.3}, "O6": {"Vzz_1e21_V_per_m2": 9.61, "asymmetry": 0.27, "isotope": "17O", "quadrupole_coupling_size_MHz": 5.95, "highest_NQR_line_MHz": 1.76}}}, "ground_state": {"method": "r²SCAN+rVV10", "program": "dft", "energy_above_hull_meV_per_atom": 68, "magnetic_order": "none"}, "notes_on_the_results": {"notes": ["The remaining notes are on the crystal's structure and ground state.", "The crystal's relaxation moved far from the starting structure.", "The crystal's strongest bonds, judged by their lengths, formed layers before its relaxation, and now form a three-dimensional network."]}, "run_times": {"this_property": ["r²SCAN+rVV10 single point with electric field gradients (24 atoms, 120 k-points): 18 s on 16 vCPUs (Intel Xeon)."]}}